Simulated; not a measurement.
{"step": "Ru(acac)3* → Ru(acac)2* + acac*", "covered_by": "C2H5*, 5 in the cell, or 3.1 a nm²", "abbreviations": {"acac": "acetylacetonate, C5H7O2"}, "face": "Ru(0001)", "about": "Part of a network of reactions for the thermal atomic layer deposition of Ru on itself. The slab was cut from the crystal at rev-vdW-DF2's lattice (a = 2.711, c = 4.276 Å), and is 6.4 Å thick, with its lowest 50% of atoms held. In rev-vdW-DF2's tests of this slab with Cl, CO and an adatom, a finer k-mesh than the energies' moved an energy of adsorption by up to 0.01 eV (0.5%), a wider cell (where the site was the same) by 0.01 eV (0.6%), and more held layers by 0.07 eV (3.3%), where the percentages are of those energies' mean size.", "method": "Plane-wave PAW DFT in our DFT code. rev-vdW-DF2 made the structures and vibrations, from starts that learned potentials proposed, and r²SCAN+rVV10, optB88-vdW and RPBE are single points on those structures. optB88-vdW is close kin to rev-vdW-DF2, so their agreement shows little. RPBE has no dispersion, so it binds large fragments too weakly, to the slab and to each other. A star marks what is adsorbed. Energies are electronic, with no zero-point energy unless they say so. PET-MAD ran with D3 dispersion. The slab is Ru100, with its lowest 50 atoms held, in a cell of 1.59 nm² by 27.5 Å, with a dipole correction. Its k-mesh is 2×2 shifted for structures and 3×3 shifted for energies, which are extrapolated from a Gaussian smearing of 0.2 eV. Each energy had a search for lower electronic states. rev-vdW-DF2's also tested for a magnet, and the other methods have spin only where it found one. In a bond or a structure the slab's atoms are marked (s) and the layer's (l), and z is from the slab's highest atom under the layer alone. Atoms count as bonded within 1.22 times the sum of their covalent radii plus 0.1 Å, and hollows of different stacking aren't told apart. Wavenumbers are with the slab held still, so by the reduced mass the stretch of a bond to one of its atoms is too low, by up to about half where that atom is much the lighter. The layer is held still too, so the stretch of a heavy atom's bond to one of its light atoms can be several times too low. The layer's copies are spectators, and whatever the equation names is added to them. Every structure has that same count, which stay whole on the slab but are arranged anew, and its energy is taken against the layer alone, as its own search arranged it, which needn't be the lowest way. What is added can squeeze the spectators into the rest of a small cell, which can cost more than on a wide face at this coverage. Only a metal atom that is added, bare or in a complex, may bond to spectators, and not if one of its ligands is their like. Any other bond to one counts as another species, and so as another step. Whether such a layer would form, or last at a process's temperature, isn't tested here. Each reactant and product is at its lowest found, in a cell of its own with the whole layer. But Ru(acac)3* was sought by landing the free molecule, so a lower form may lie behind a barrier. A path may pass through such a form, and the values still count from the given one.", "the_layer_alone_in_rev-vdW-DF2": {"copies_by_their_bonds": {"C to 3 Ru; H to 1 Ru (×2)": 4, "C to 2 Ru; H to 1 Ru": 1}}, "search": "The learned potential PET-MAD began 32 scans, tried tops in 96 further arrangements of the spectators, and refined the lowest. DFT tried 2 of its lowest paths, and a lower one may exist. Moves between sites, of the spectators too, are taken to be faster than the step.", "known_errors": ["Against 15 barriers of small molecules on Ru, Rh, Ir and NiAl, derived from measurements (three are those of functionals that match molecular beams, one of them RPBE), the mean absolute error was 0.41 eV (46% of the mean size) in rev-vdW-DF2, 0.50 (55%) in r²SCAN+rVV10, 0.35 (39%) in optB88-vdW and 0.16 (18%) in RPBE. On average rev-vdW-DF2 put the 7 from the gas 0.56 eV (77%) too low, the 5 splittings on the surface 0.29 eV (31%) too low and the 3 recombinations 0.28 eV (22%) too high. In rev-vdW-DF2, 29 differences between them of over 0.2 eV (0.87 on average) were 58% off, and 86% had the right sign. So rev-vdW-DF2 missed our pass mark (0.2 eV and 25%, with differences under 50% off and 85% right in sign). RPBE met it. Trends between faces are barely tested. No measured case had a halogen, a precursor or a large ligand, or was on Mo or a silicide.", "In all 26 whole reactions that were checked against tabulated enthalpies (of metal halides, carbonyls and RuO₄), all four methods put the way from the gaseous precursor to the film too far uphill, by a mean 1.6 to 1.9 eV a molecule (47% to 57% of the mean size). Their spread doesn't show this error, and how it's shared among the steps is unknown.", "That check is of clean faces. Among spectators only two values were checked, water's binding among O on Ru and CO's barrier to burning among O on Rh (with 0.44 of a layer, against the measured 0.5), and the mean absolute error was 0.18 eV (20% of the mean size) in rev-vdW-DF2, 0.33 (37%) in r²SCAN+rVV10, 0.18 (21%) in optB88-vdW and 0.27 (30%) in RPBE. These are too few for a pass.", "A lower arrangement may exist. A fragment that is no step's reactant has seldom had such a start.", "Of 161 random states and tops on covered faces, a search twice as long from another seed found one lower by over 0.1 eV for 29 (18%), by 1.12 eV at most, and only a higher one for 25. It found one for 1 of the 2 that had none.", "In 14 random cases with no spin in the narrower cells, VASP's r²SCAN+rVV10 gave the saddles' heights over their two ends within 0.008 eV of this program's on average (1.0% of their mean size), and 0.04 eV at worst."], "outcome": "On the lowest proposed path DFT couldn't converge this step's saddle, so the barrier is only an estimate, which may be too high or too low. The top is no stationary point: DFT relaxed it with its reacting coordinates held where PET-MAD's path was highest, and with springs on any other bond within the adsorbate that was about to part. ", "top_above_the_reactants_eV": {"clean": {"rev-vdW-DF2": 0.41, "r²SCAN+rVV10": 0.45, "optB88-vdW": 0.37, "RPBE": 0.32}}, "top_above_the_free_molecule_eV": {"clean": {"rev-vdW-DF2": -2.89, "r²SCAN+rVV10": -3.43, "optB88-vdW": -2.86, "RPBE": 1.33}}, "in_rev-vdW-DF2": {"apart": {"Ru(acac)3*": "H to 1 Ru; O to 1 Ru (×3); C to 1 Ru (×3)"}, "at_the_top": {"bonds_to_the_slab_Å": {"Ru1–Ru(s)": [2.86], "C34–Ru(s)": [2.28], "O35–Ru(s)": [2.08], "C36–Ru(s)": [2.28], "C38–Ru(s)": [2.18], "O43–Ru(s)": [2.1, 2.29]}, "own_bonds_Å": {"C2–C6": 1.51, "Ru1–O7": 2.0, "C6–O7": 1.28, "C6–C8": 1.4, "C8–C10": 1.4, "C10–C11": 1.51, "Ru1–O15": 2.02, "C10–O15": 1.29, "C16–C20": 1.51, "Ru1–O21": 2.01, "C20–O21": 1.28, "C20–C22": 1.4, "C22–C24": 1.4, "C24–C25": 1.5, "Ru1–O29": 2.25, "C24–O29": 1.3, "C30–C34": 1.52, "Ru1–O35": 2.2, "C34–O35": 1.39, "C34–C36": 1.44, "C36–C38": 1.48, "C38–C39": 1.52, "C38–O43": 1.39}, "bader_charge_e": -1.17, "bader_charges_e": {"Ru1": 1.2, "C2": 0.02, "C6": 0.72, "O7": -1.05, "C8": -0.06, "C10": 0.73, "C11": 0.02, "O15": -1.04, "C16": 0.02, "C20": 0.73, "O21": -1.07, "C22": -0.04, "C24": 0.72, "C25": -0.01, "O29": -1.1, "C30": 0.02, "C34": 0.45, "O35": -1.04, "C36": -0.11, "C38": 0.42, "C39": 0.03, "O43": -0.98}, "work_function_eV": {"the_layer_alone": 3.94, "with_it": 3.23}, "wavenumbers_cm-1": "17i 43 58 61 68 73 81 91 102 111 122 131 140 152 155 156 173 177 181 188 195 210 217 219 229 235 248 256 259 272 286 289 301 316 329 368 375 414 418 428 436 448 492 518 524 528 555 565 607 626 632 634 658 673 754 758 764 810 834 918 920 923 936 939 973 994 997 998 1000 1003 1008 1008 1011 1012 1013 1047 1116 1174 1175 1182 1256 1260 1264 1322 1328 1336 1343 1344 1345 1352 1387 1390 1393 1397 1401 1410 1412 1417 1418 1422 1424 1426 1428 1451 1498 1505 1509 1517 2796 2852 2907 2936 2941 2946 2948 2963 2996 2999 3005 3006 3014 3020 3029 3033 3039 3041 3042 3100 3101", "to_the_nearest_spectators_Å": ["H41–H(l) 1.83", "H27–H(l) 2.10", "C24–H(l) 2.67"]}}, "notes": ["On the clean face, the reactants are still whole on both sides of the saddle, so it only changes how they're bound.", "In RPBE the reactant lies above the free molecule at this structure, so barriers and rates from that state mean little there."], "doubts": ["The barrier to getting through the layer from the gas has no estimate here, and may be what limits this step."], "run_times": ["a search for a fragment's layers with the learned potential PET-MAD (226 atoms): 10,704 s on 16 vCPUs (Intel Xeon).", "anneals by molecular dynamics, and relaxations with a learned potential, and not DFT (135 atoms): 121 s on one shared H100.", "relaxations with a learned potential, and not DFT (135 atoms): 3 s on one shared H100.", "rev-vdW-DF2 relaxation of a slab in our DFT code, 4 runs (135 atoms): 210 to 1,874 s each on 16 vCPUs (AMD EPYC, Intel Xeon).", "rev-vdW-DF2 single point on a slab in our DFT code, with a search for lower electronic states, 3 runs (135 atoms): 67 to 3,025 s each on 16 vCPUs (AMD EPYC, Intel Xeon).", "a search for a fragment's poses with the learned potential PET-MAD (143 atoms): 813 s on 16 vCPUs (AMD EPYC).", "a search for a step's saddles with the learned potential PET-MAD, 2 runs (143 to 178 atoms): 2,295 to 6,700 s each on 16 vCPUs (AMD EPYC).", "a search for a fragment's poses among spectators with the learned potential PET-MAD (178 atoms): 1,124 s on 16 vCPUs (AMD EPYC).", "rev-vdW-DF2 search for a saddle and its ends in our DFT code, with the learned potential PET-MAD choosing the steps (178 atoms): 11,456 s on 16 vCPUs (AMD EPYC).", "r²SCAN+rVV10 single point on a slab in our DFT code, with a search for lower electronic states, 2 runs (135 to 178 atoms): 486 to 646 s each on 16 vCPUs (AMD EPYC).", "optB88-vdW single point on a slab in our DFT code, with a search for lower electronic states, 2 runs (135 to 178 atoms): 253 to 283 s each on 16 vCPUs (Intel Xeon).", "RPBE single point on a slab in our DFT code, with a search for lower electronic states, 2 runs (135 to 178 atoms): 154 to 180 s each on 16 vCPUs (AMD EPYC, Intel Xeon).", "a run of our DFT code that needed more memory (178 atoms): 367 s on 16 vCPUs (AMD EPYC).", "rev-vdW-DF2 single point on a slab in our DFT code, with a search for lower electronic states (178 atoms): 614 s on 32 vCPUs (AMD EPYC).", "rev-vdW-DF2 force constants of an adsorbate by finite differences in our DFT code, 8 runs (178 atoms): 1,599 to 2,931 s each on 16 vCPUs (AMD EPYC, Intel Xeon)."]}